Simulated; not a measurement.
{"formula": "NiSiO3", "space_group": "C2/c", "property": "infrared spectrum", "method": {"name": "r²SCAN+U (U = 2.4 eV on Ni), from the harmonic vibrations at Γ and the Born charges, with those charges from Berry phases, and with the electronic permittivity in HSE06", "program": "dft", "known_error": "In our tests of r²SCAN on 200 measured infrared and Raman lines of 41 crystals, half of the frequencies were within 1.6% and nine in ten within 7%, soft ones worst, but no intensity was compared with a measurement; none of those tests was on a magnet."}, "notes": ["In our tests HSE06's electronic permittivity was 5% below the measured one in MnO, and 7 to 25% below PBEsol+U's in four oxides.", "By symmetry, the optical modes are 14Ag + 16Bg, seen in Raman spectra alone; and 13Au + 14Bu, seen in infrared spectra alone.", "Only a few kinds of bond are examined in naming a mode's motion, so it may also stretch others.", "The lines are at their harmonic, transverse frequencies. Stability away from Γ wasn't calculated. Intensities are areas, averaged over directions and for a mole of the formula as it's written. A relative one has the largest as 100, and is null where symmetry forbids the line. Brackets give the direction of the field that is absorbed. Only the main shares of the kinetic energy are given.", "The remaining notes are on the crystal's structure and ground state.", "In our tests on oxides of divalent Mn or Ni, the gap in r²SCAN with a U was mostly too narrow, by up to 1.8 eV.", "r²SCAN+U can choose the wrong magnetic order, or give one to a crystal that really has none."], "caution": "Some of these results are doubtful; see the notes after them.", "structure": {"cell": {"a": 10.001, "b": 8.779, "c": 5.296, "beta": 112.58}, "sites": [["Ni", "4e", 0, 0.0949, 0.25], ["Ni", "4e", 0, 0.7449, 0.25], ["Si", "8f", 0.2063, 0.4099, 0.2017], ["O", "8f", 0.1177, 0.0913, 0.6648], ["O", "8f", 0.123, 0.2506, 0.1537], ["O", "8f", 0.1512, 0.475, 0.8856]], "relaxed_in": "r²SCAN+U (U = 2.4 eV on Ni)", "starting_structure": "a calculated one from the Open Quantum Materials Database"}, "values": {"infrared_active_lines": 27, "strongest_line_cm-1": 914, "its_intensity_km_per_mol": 613, "total_intensity_km_per_mol": 3449, "highest_polar_longitudinal_frequency_cm-1": 1136, "lines": [{"frequency_cm-1": 93, "symmetry": "Ag", "relative_intensity": null, "raman_active": true, "kinetic_energy": "O 76%, Si 19%"}, {"frequency_cm-1": 128, "symmetry": "Bu (⊥ b)", "relative_intensity": 0, "raman_active": false, "kinetic_energy": "O 76%, Ni 15%"}, {"frequency_cm-1": 135, "symmetry": "Bg", "relative_intensity": null, "raman_active": true, "kinetic_energy": "Ni 49%, O 30%, Si 21%"}, {"frequency_cm-1": 145, "symmetry": "Bg", "relative_intensity": null, "raman_active": true, "kinetic_energy": "O 54%, Ni 41%"}, {"frequency_cm-1": 158, "symmetry": "Ag", "relative_intensity": null, "raman_active": true, "kinetic_energy": "Ni 75%"}, {"frequency_cm-1": 160, "symmetry": "Bg", "relative_intensity": null, "raman_active": true, "kinetic_energy": "Ni 55%, O 32%"}, {"frequency_cm-1": 176, "symmetry": "Au (∥ b)", "relative_intensity": 10, "raman_active": false, "kinetic_energy": "O 54%, Ni 33%"}, {"frequency_cm-1": 182, "symmetry": "Bu (⊥ b)", "relative_intensity": 0, "raman_active": false, "kinetic_energy": "Ni 86%"}, {"frequency_cm-1": 189, "symmetry": "Bg", "relative_intensity": null, "raman_active": true, "kinetic_energy": "Ni 79%, O 15%"}, {"frequency_cm-1": 192, "symmetry": "Ag", "relative_intensity": null, "raman_active": true, "kinetic_energy": "Ni 68%, O 20%"}, {"frequency_cm-1": 212, "symmetry": "Au (∥ b)", "relative_intensity": 0, "raman_active": false, "kinetic_energy": "Ni 86%"}, {"frequency_cm-1": 231, "symmetry": "Bu (⊥ b)", "relative_intensity": 0, "raman_active": false, "kinetic_energy": "Ni 59%, O 37%"}, {"frequency_cm-1": 243, "symmetry": "Ag", "relative_intensity": null, "raman_active": true, "kinetic_energy": "O 51%, Si 28%, Ni 21%"}, {"frequency_cm-1": 252, "symmetry": "Bg", "relative_intensity": null, "raman_active": true, "kinetic_energy": "Ni 68%, O 21%"}, {"frequency_cm-1": 261, "symmetry": "Bu (⊥ b)", "relative_intensity": 10, "raman_active": false, "kinetic_energy": "O 55%, Ni 34%"}, {"frequency_cm-1": 272, "symmetry": "Ag", "relative_intensity": null, "raman_active": true, "kinetic_energy": "O 59%, Si 23%, Ni 18%"}, {"frequency_cm-1": 276, "symmetry": "Bu (⊥ b)", "relative_intensity": 15, "raman_active": false, "kinetic_energy": "Ni 54%, O 39%"}, {"frequency_cm-1": 279, "symmetry": "Bg", "relative_intensity": null, "raman_active": true, "kinetic_energy": "O 54%, Ni 42%"}, {"frequency_cm-1": 288, "symmetry": "Au (∥ b)", "relative_intensity": 8, "raman_active": false, "kinetic_energy": "O 64%, Ni 26%"}, {"frequency_cm-1": 319, "symmetry": "Bg", "relative_intensity": null, "raman_active": true, "kinetic_energy": "O 70%, Ni 27%"}, {"frequency_cm-1": 320, "symmetry": "Ag", "relative_intensity": null, "raman_active": true, "kinetic_energy": "O 90%"}, {"frequency_cm-1": 321, "symmetry": "Bu (⊥ b)", "relative_intensity": 7, "raman_active": false, "kinetic_energy": "O 66%, Si 19%, Ni 15%"}, {"frequency_cm-1": 337, "symmetry": "Au (∥ b)", "relative_intensity": 0, "raman_active": false, "kinetic_energy": "O 86%"}, {"frequency_cm-1": 350, "symmetry": "Bg", "relative_intensity": null, "raman_active": true, "kinetic_energy": "O 94%"}, {"frequency_cm-1": 352, "symmetry": "Ag", "relative_intensity": null, "raman_active": true, "kinetic_energy": "O 86%"}, {"frequency_cm-1": 354, "symmetry": "Bu (⊥ b)", "relative_intensity": 3, "raman_active": false, "kinetic_energy": "O 65%, Ni 24%"}, {"frequency_cm-1": 391, "symmetry": "Au (∥ b)", "relative_intensity": 4, "raman_active": false, "kinetic_energy": "O 64%, Si 35%"}, {"frequency_cm-1": 407, "symmetry": "Au (∥ b)", "relative_intensity": 4, "raman_active": false, "kinetic_energy": "O 96%"}, {"frequency_cm-1": 413, "symmetry": "Ag", "relative_intensity": null, "raman_active": true, "kinetic_energy": "O 82%"}, {"frequency_cm-1": 421, "symmetry": "Bg", "relative_intensity": null, "raman_active": true, "kinetic_energy": "O 69%, Si 17%"}, {"frequency_cm-1": 442, "symmetry": "Bu (⊥ b)", "relative_intensity": 5, "raman_active": false, "kinetic_energy": "O 85%"}, {"frequency_cm-1": 447, "symmetry": "Bg", "relative_intensity": null, "raman_active": true, "kinetic_energy": "O 45%, Si 43%"}, {"frequency_cm-1": 454, "symmetry": "Au (∥ b)", "relative_intensity": 2, "raman_active": false, "kinetic_energy": "O 75%, Si 22%"}, {"frequency_cm-1": 473, "symmetry": "Bu (⊥ b)", "relative_intensity": 75, "raman_active": false, "kinetic_energy": "O 75%, Si 16%"}, {"frequency_cm-1": 486, "symmetry": "Au (∥ b)", "relative_intensity": 33, "raman_active": false, "kinetic_energy": "O 72%, Si 27%"}, {"frequency_cm-1": 497, "symmetry": "Ag", "relative_intensity": null, "raman_active": true, "kinetic_energy": "O 78%, Si 21%"}, {"frequency_cm-1": 514, "symmetry": "Bu (⊥ b)", "relative_intensity": 9, "raman_active": false, "kinetic_energy": "O 59%, Si 36%"}, {"frequency_cm-1": 515, "symmetry": "Bg", "relative_intensity": null, "raman_active": true, "kinetic_energy": "O 97%"}, {"frequency_cm-1": 538, "symmetry": "Au (∥ b)", "relative_intensity": 0, "raman_active": false, "kinetic_energy": "O 95%"}, {"frequency_cm-1": 541, "symmetry": "Bg", "relative_intensity": null, "raman_active": true, "kinetic_energy": "O 76%, Si 18%"}, {"frequency_cm-1": 551, "symmetry": "Ag", "relative_intensity": null, "raman_active": true, "kinetic_energy": "O 68%, Si 30%"}, {"frequency_cm-1": 619, "symmetry": "Bu (⊥ b)", "relative_intensity": 22, "raman_active": false, "kinetic_energy": "O 57%, Si 40%"}, {"frequency_cm-1": 658, "symmetry": "Ag", "relative_intensity": null, "raman_active": true, "kinetic_energy": "O 68%, Si 31%"}, {"frequency_cm-1": 736, "symmetry": "Bg", "relative_intensity": null, "raman_active": true, "kinetic_energy": "Si 86%", "motion": "stretches Si–O"}, {"frequency_cm-1": 755, "symmetry": "Au (∥ b)", "relative_intensity": 3, "raman_active": false, "kinetic_energy": "Si 82%, O 17%", "motion": "stretches Si–O"}, {"frequency_cm-1": 870, "symmetry": "Bg", "relative_intensity": null, "raman_active": true, "kinetic_energy": "O 79%, Si 20%", "motion": "stretches Si–O"}, {"frequency_cm-1": 872, "symmetry": "Au (∥ b)", "relative_intensity": 27, "raman_active": false, "kinetic_energy": "O 80%, Si 20%", "motion": "stretches Si–O"}, {"frequency_cm-1": 914, "symmetry": "Bu (⊥ b)", "relative_intensity": 100, "raman_active": false, "kinetic_energy": "O 66%, Si 34%", "motion": "stretches Si–O"}, {"frequency_cm-1": 963, "symmetry": "Ag", "relative_intensity": null, "raman_active": true, "kinetic_energy": "O 62%, Si 38%", "motion": "stretches Si–O"}, {"frequency_cm-1": 977, "symmetry": "Bu (⊥ b)", "relative_intensity": 90, "raman_active": false, "kinetic_energy": "O 75%, Si 25%", "motion": "stretches Si–O"}, {"frequency_cm-1": 979, "symmetry": "Ag", "relative_intensity": null, "raman_active": true, "kinetic_energy": "O 76%, Si 24%", "motion": "stretches Si–O"}, {"frequency_cm-1": 1010, "symmetry": "Bg", "relative_intensity": null, "raman_active": true, "kinetic_energy": "O 60%, Si 40%", "motion": "stretches Si–O"}, {"frequency_cm-1": 1022, "symmetry": "Ag", "relative_intensity": null, "raman_active": true, "kinetic_energy": "O 69%, Si 31%", "motion": "stretches Si–O"}, {"frequency_cm-1": 1028, "symmetry": "Bu (⊥ b)", "relative_intensity": 46, "raman_active": false, "kinetic_energy": "O 65%, Si 35%", "motion": "stretches Si–O"}, {"frequency_cm-1": 1037, "symmetry": "Au (∥ b)", "relative_intensity": 0, "raman_active": false, "kinetic_energy": "O 81%, Si 19%", "motion": "stretches Si–O"}, {"frequency_cm-1": 1042, "symmetry": "Au (∥ b)", "relative_intensity": 88, "raman_active": false, "kinetic_energy": "O 69%, Si 31%", "motion": "stretches Si–O"}, {"frequency_cm-1": 1048, "symmetry": "Bg", "relative_intensity": null, "raman_active": true, "kinetic_energy": "O 88%", "motion": "stretches Si–O"}]}, "ground_state": {"method": "r²SCAN+U", "program": "dft", "energy_above_hull_meV_per_atom": 22, "magnetic_order": "antiferromagnetic"}, "notes_on_the_results": {"notes": ["The second strongest line, at 977 cm⁻¹, is 90% as strong as the strongest, so a small error could make them change places.", "The Born charges, as means over directions and each element's atoms, are 2.11 for Ni, 3.38 for Si and −1.83 for O. A line's dipole needn't follow from the mean Born charges, since their principal values run from −2.89 to −1.14 for O."]}, "run_times": {"this_property": ["r²SCAN+U finite-difference Γ-point phonons with their ground state (40 atoms, 24 k-points, spin-polarised): 67 min on 16 vCPUs (AMD EPYC).", "r²SCAN+U single point with Berry-phase polarisation, 31 runs (40 atoms, 45 k-points, spin-polarised): 2.0 to 5.9 min each on 16 vCPUs (AMD EPYC), summing to 2.3 h.", "HSE06 single point (40 atoms, 6 k-points, spin-polarised): 34 s on 16 vCPUs (AMD EPYC).", "HSE06 DFPT permittivity and Born charges with their ground state (40 atoms, 6 k-points, spin-polarised): 17 min on 32 vCPUs (AMD EPYC).", "Together these used 65 vCPU-hours."]}}